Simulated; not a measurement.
{"formula": "Ba2CeCu2Se5", "space_group": "C2/m", "property": "electric field gradients and quadrupole couplings", "method": {"name": "r²SCAN+rVV10", "program": "dft", "known_error": "In our tests on 74 crystals, 83 quadrupole couplings of various elements lay typically 10% from the measured ones, and within 25% four times in five, though small ones can be far off."}, "notes": ["The gradients are for atoms at rest. Vzz is the tensor's principal value of largest size. A coupling is the size of eQVzz/h, for the isotope's tabulated quadrupole moment Q (Stone, IAEA, INDC(NDS)-0833, 2021). A site's number counts its element's sites in the structure's order.", "Spin–orbit coupling is left out, which can move the gradients at and beside Ce. In our tests it moved some heavy elements' by next to nothing, and Bi's in Bi₂Se₃ by over half.", "The remaining notes are on the crystal's structure and ground state.", "r²SCAN leaves the 4f electron of trivalent Ce at the Fermi level, which can make an insulator a metal. A partly filled 4f shell has several states in r²SCAN, and a calculation can end in one that is up to 0.1 eV per atom above the lowest.", "r²SCAN+rVV10 puts Cu's and Ag's filled d levels too high, so such a compound's gap is typically 0.6 to 1.1 eV too narrow, and can close."], "caution": "Some of these results are doubtful; see the notes after them.", "values": {"sites": {"Ba": {"Vzz_1e21_V_per_m2": 4.88, "asymmetry": 0.69, "isotope": "137Ba", "quadrupole_coupling_size_MHz": 27.8, "highest_NQR_line_MHz": 15.0}, "Ce": {"Vzz_1e21_V_per_m2": null}, "Cu": {"Vzz_1e21_V_per_m2": 1.34, "asymmetry": 0.08, "Vzz_axis": "towards a neighbouring Se", "isotope": "63Cu", "quadrupole_coupling_size_MHz": 7.14, "highest_NQR_line_MHz": 3.57}, "Se1": {"Vzz_1e21_V_per_m2": 16.7, "asymmetry": 0.3}, "Se2": {"Vzz_1e21_V_per_m2": 10.8, "asymmetry": 0.69}, "Se3": {"Vzz_1e21_V_per_m2": 7.69, "asymmetry": 0.02}}}, "structure": {"cell": {"a": 14.029, "b": 4.232, "c": 9.673, "beta": 115.76}, "sites": [["Ba", "4i", 0.176, 0, 0.6983], ["Ce", "2a", 0, 0, 0], ["Cu", "4i", 0.4482, 0, 0.7092], ["Se", "2d", 0, 0.5, 0.5], ["Se", "4i", 0.1474, 0, 0.3137], ["Se", "4i", 0.3829, 0, 0.0638]], "relaxed_in": "r²SCAN+rVV10", "starting_structure": "a guess, made by putting other elements into another crystal's structure, and relaxing or resizing it with learned potentials"}, "ground_state": {"method": "r²SCAN+rVV10", "program": "dft", "energy_above_hull_meV_per_atom": 0, "magnetic_order": "none"}, "notes_on_the_results": {"notes": ["In 10²¹ V/m², Vzz comes out as −9.48 (asymmetry 0.84) at Ce. That isn't given as a value, since the f shell may be partly filled, and this calculation can't be relied on for which of its orbitals are filled.", "By Löwdin's projections, Cu's d orbitals hold 9.76 electrons, and dxy + dx²−y² − (dxz + dyz)/2 − dz² is +0.02, with z along the axis of Vzz. These counts move charge from anions to cations, so they compare only between sites with like neighbours, and to about 0.03 electron. A positive imbalance makes Vzz more positive, but uneven p orbitals, which aren't counted, often outweigh it.", "Where the asymmetry is near 1, Vzz's sign and axis say little.", "The remaining notes are on the crystal's structure and ground state.", "Its Ce comes out tetravalent, with no moment, which is doubtful in a compound without N, O, F or Cl: in our tests Ce was trivalent in all 30 such compounds that had a gap and a measured structure, though most of their formulas ask for that. So the real crystal, if it exists, may have moments on Ce, and then a narrower gap or none, whatever the method's usual error."]}, "run_times": {"this_property": ["r²SCAN+rVV10 single point with electric field gradients (10 atoms, 144 k-points): 1.8 min on 4 vCPUs (Intel Xeon).", "r²SCAN+rVV10 single point (10 atoms, 144 k-points): 2.0 min on 4 vCPUs (Intel Xeon).", "Together these used 15 vCPU-minutes."]}}